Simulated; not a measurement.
{"material": "amorphous Si₄₉Al₁₇B₁₇Ca₁₇ oxide", "nominal_atomic_percent": {"Al": 6.39, "B": 6.39, "Ca": 6.39, "O": 62.41, "Si": 18.42}, "how_its_cells_were_made": "The learned potential PET-MAD-S 1.6 cooled 6 melts of about 99 atoms (starting temperature 4000 to 4500 K) at 110 to 120 K/ps, with its pressure corrected to DFT's, to 45% of their starting temperature, and then to 300 K in a few ps. VASP, in r²SCAN+rVV10 without spin, then relaxed each glass's atoms and volume at 0 K. Springs kept the hot anions from pairing. So fast a quench leaves more disorder than a real glass has, and the composition may really crystallise or unmix.", "cell": "Number 3 of 6. One cell's values scatter about the glass's.", "atoms_in_the_cell": {"Al": 7, "B": 7, "Ca": 6, "O": 63, "Si": 18}, "structure": {"method": "A learned potential's quench, last relaxed in r²SCAN+rVV10 by our DFT code.", "cubic_cell_side_angstrom": 10.923, "positions_angstrom": {"Al": [[1.76, 9.67, 6.45], [2.26, 4.7, 5.42], [7.06, 4.26, 1.25], [2.39, 10.67, 0.23], [3.95, 9.36, 8.83], [1.58, 2.45, 10.35], [2.11, 8.35, 1.97]], "B": [[3.6, 0.43, 6.67], [7.97, 3.98, 4.07], [8.2, 3.88, 8.04], [2.37, 0.84, 4.42], [7.02, 1.97, 3.14], [4.31, 5.65, 3.92], [5.08, 0.35, 10.7]], "Ca": [[5.68, 5.0, 6.51], [2.17, 5.06, 1.9], [10.83, 3.17, 7.35], [6.17, 1.6, 7.68], [9.47, 10.14, 6.63], [5.85, 8.57, 6.02]], "O": [[9.12, 6.64, 5.58], [8.84, 9.98, 1.24], [3.14, 7.9, 9.22], [7.2, 4.44, 5.0], [5.61, 8.11, 1.81], [9.64, 10.57, 3.74], [5.59, 9.1, 8.31], [7.54, 10.73, 7.65], [5.65, 10.65, 0.95], [7.07, 7.26, 3.84], [10.59, 1.05, 7.71], [0.79, 9.3, 2.59], [0.45, 5.55, 3.24], [3.07, 8.7, 5.71], [7.73, 1.02, 2.55], [8.99, 3.13, 8.91], [7.24, 3.34, 2.88], [3.86, 1.69, 7.3], [6.94, 6.7, 7.08], [0.04, 3.15, 10.64], [4.87, 0.13, 5.9], [0.75, 3.16, 2.67], [4.53, 1.63, 0.07], [6.05, 0.41, 9.61], [3.35, 9.65, 1.71], [8.4, 3.51, 0.5], [2.37, 0.45, 5.75], [9.71, 7.93, 10.75], [3.56, 1.15, 3.83], [2.84, 3.55, 0.16], [1.89, 6.35, 5.73], [10.27, 1.18, 1.8], [6.94, 3.61, 7.77], [2.25, 7.01, 0.76], [9.65, 8.05, 3.54], [3.91, 10.45, 10.22], [5.52, 4.02, 0.51], [2.7, 7.42, 3.35], [1.86, 1.24, 1.13], [5.11, 5.76, 2.85], [4.42, 6.56, 5.01], [9.33, 3.79, 3.99], [6.09, 1.66, 4.11], [4.45, 3.43, 9.03], [1.49, 9.18, 10.89], [1.21, 0.9, 3.75], [1.84, 3.02, 8.59], [7.97, 8.98, 5.47], [0.39, 9.36, 5.29], [7.68, 9.23, 9.93], [5.29, 10.05, 3.52], [0.71, 9.67, 7.89], [3.36, 4.67, 3.99], [1.46, 0.69, 9.75], [3.35, 4.15, 6.7], [8.96, 4.83, 7.36], [7.29, 5.95, 1.56], [0.76, 6.9, 9.46], [9.35, 7.24, 8.19], [10.0, 10.44, 9.8], [3.21, 10.32, 7.56], [0.76, 3.77, 5.24], [9.65, 5.38, 10.07]], "Si": [[6.33, 6.81, 2.47], [8.51, 6.4, 7.05], [1.92, 7.73, 10.24], [8.46, 7.74, 4.57], [4.39, 3.19, 10.69], [10.91, 4.17, 3.8], [9.53, 3.78, 10.36], [4.98, 9.6, 1.95], [2.86, 7.33, 4.94], [10.69, 9.28, 3.79], [0.28, 0.03, 8.81], [10.08, 6.85, 9.61], [0.81, 1.59, 2.32], [3.29, 3.09, 7.93], [9.11, 0.21, 2.32], [9.1, 9.42, 10.67], [6.79, 10.04, 8.88], [4.98, 0.51, 4.31]]}}, "density": {"method": "The volume that VASP's r²SCAN+rVV10 gave after the learned potential's quench.", "known_error": "It was 4% from the measured density (root mean square) in 45 oxide glasses and dense films.", "g_per_cm3": 2.57}, "thermal_conductivity": {"method": "Calculated by the harmonic theory of Allen and Feldman, in r²SCAN+rVV10 without spin, by our plane-wave PAW DFT code. That relaxed the cell's atoms again at its volume, to 0.003 eV/Å, and found its force constants by perturbation theory, at 500 eV and Γ. They were interpolated to 4×4×4 wavevectors, with the long-ranged forces of the Born charges. A mode's diffusivity sums its couplings to the others by the heat flux, and we gave that sum's delta function a Gaussian's standard deviation of 1.5 meV, which is four spacings of the lower half of the modes. The modes have Bose–Einstein statistics, and the structure is frozen at every temperature. Anharmonicity, the long free paths of sound waves, any electrons' heat and a film's interfaces are left out.", "known_error": "It usually reads low, and it failed its check on films. For about 55 bulk oxide glasses at room temperature, it gave a median 0.8 of the measured value, and 0.65 to 1.1 for eight in ten. About a quarter of those were measured as diffusivities, which we multiplied by our own heat capacities. For 19 oxide and nitride films the median was 0.8 too, but that range was 0.5 to 1.6, and it predicted the changes between one laboratory's films no better than assuming none. In–Zn and In–Ga–Zn oxides read 0.45 to 0.75, and no oxide of Hf or Zr could be checked. Other temperatures are nearly unchecked, and the cold values can be much lower still, as Si₃N₄'s was at 100 K.", "cautions": ["Some of these results are doubtful; see the notes after them."], "at_300_k_w_per_m_k": 0.888, "along_x_y_and_z_at_300_k_w_per_m_k": [1.01, 0.737, 0.915], "by_temperature_w_per_m_k": {"100 K": 0.449, "150 K": 0.623, "200 K": 0.742, "250 K": 0.826, "300 K": 0.888, "400 K": 0.972, "500 K": 1.02, "600 K": 1.06}, "notes_on_the_results": {"cautions": ["In this cell, some interpolated modes away from Γ are imaginary, and are left out."]}}, "dielectric_response": {"method": "Perturbation theory in r²SCAN+rVV10 by our DFT code, on a shifted 2×2×2 mesh, with the ions' part from the harmonic modes at Γ. One soft mode can dominate that part in a cell.", "known_error": "These weren't themselves checked against measurements. In 356 oxide cells both constants were a median 2% above those of a method in VASP, whose static constant erred by about 25% against measured oxides. That one was 1.6 to 1.8 times too high for five of nine films with much La or Zr, and only 0.4 to 0.6 of the four highest measured constants, those of Nb₂O₅, SrTa₂O₆, LaLuO₃ and a bismuth borate.", "electronic_dielectric_constant": 2.45, "static_dielectric_constant": 7.32, "mean_born_charges_e": {"Al": 2.76, "B": 2.25, "Ca": 2.35, "O": -1.69, "Si": 3.17}}, "run_times": ["r²SCAN+rVV10 relaxation, perturbation theory with a field and Allen–Feldman sums in our DFT code (101 atoms): 409 s on 16 vCPUs (AMD EPYC)."]}